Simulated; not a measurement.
{"formula": "CsYCuBr6", "space_group": "P1", "property": "band gap", "method": {"name": "HSE06, without phonons or spin–orbit coupling", "program": "dft", "known_error": "In our tests on 44 magnetic insulators of 3d metals, HSE06 missed the measured gap, mostly an edge of absorption, by 0.7 eV on average, and was usually too wide."}, "notes": ["The least direct gap is taken within one spin.", "HSE06's band edges were sought on its k-mesh, at points where the ground state's bands lie at or near their edges, and where its own levels pointed to a narrower gap. So a place that symmetry doesn't fix is usually taken from those bands, and is only rough.", "Coordinates of k are in the reciprocal axes of the conventional cell.", "The remaining notes are on the crystal's structure and ground state.", "r²SCAN+rVV10 can choose the wrong magnetic order, or give one to a crystal that really has none."], "caution": "The crystal's structure or ground state is in some doubt; see the notes after the results.", "values": {"band_gap_eV": 1.93, "gap_type": "between opposite spins", "valence_top_at": "near k = (0.18, 0.04, 0.32)", "conduction_bottom_at": "near k = (0.4, −0.37, 0.37)", "least_direct_gap_eV": 2.08, "least_direct_gap_at": "zone-boundary point k = (0.5, −0.5, 0)", "sizes_of_the_largest_moments_within_atomic_spheres_μB": {"Cu": 0.57}}, "structure": {"cell": {"a": 6.667, "b": 6.612, "c": 7.084, "alpha": 93.57, "beta": 101.37, "gamma": 103.04}, "sites": [["Cs", "1a", 0, 0, 0], ["Y", "1a", 0.4626, 0.5637, 0.5373], ["Cu", "1a", 0.8654, 0.2859, 0.4264], ["Br", "1a", 0.0832, 0.5625, 0.2798], ["Br", "1a", 0.1886, 0.1837, 0.5779], ["Br", "1a", 0.4204, 0.7878, 0.8496], ["Br", "1a", 0.5522, 0.3438, 0.2133], ["Br", "1a", 0.6843, 0.9052, 0.3927], ["Br", "1a", 0.8035, 0.4414, 0.745]], "relaxed_in": "r²SCAN+rVV10", "starting_structure": "a calculated one from the Alexandria database"}, "ground_state": {"method": "r²SCAN+rVV10", "program": "dft", "energy_above_hull_meV_per_atom": 57, "band_gap_eV": 0.74, "magnetic_order": "ferromagnetic", "kind_of_order_is_decided_in_this_method": false}, "notes_on_the_results": {"notes": ["The valence top is in the majority spin, and the conduction bottom in the other.", "The remaining notes are on the crystal's structure and ground state.", "The crystal's relaxation moved far from the starting structure.", "The magnetic order is undecided, since the lowest states are too close to rank with confidence."]}, "run_times": {"this_property": ["HSE06 single point with band energies (9 atoms, 36 k-points, bands at 8 k-points, spin-polarised): 81 s on 16 vCPUs (Intel Xeon)."]}}